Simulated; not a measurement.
{"series": "the passivants of one O vacancy (at O153, a vacancy of O) in a stack of SiO₂ on strained Si₀.₅Ge₀.₅(001), by the passivant", "what_changes": "the passivant", "about": "These values are gathered from the members' own records, and the series may have further members that aren't given here. A pair of members is compared in the methods that have both. The methods disagree on it if two put it in opposite orders, each by more than any stated margin, and it's otherwise too close to tell if one is within that margin. Signs are counted likewise. A percentage is null where the mean size is within the margin. Agreement between methods doesn't show that they're right.", "quantities": [{"quantity": "the binding energy against the free atoms or radicals, in eV, with the Fermi level at mid-gap in Si₀.₅Ge₀.₅", "methods_and_checks": ["Plane-wave PAW DFT, with waves that fade out about a cutoff of 510 eV and end at 561, the one k-point (¼, ¼, ¼) and 0.01 eV of Gaussian smearing. The meta-GGA r²SCAN and the screened hybrid HSE06 each relaxed all the atoms, at a fixed lattice. The learned potential PET-MAD proposed the forms. Each defect is in its lowest held charge, and a group such as OH is whole unless a note says otherwise. A layer's band edges are calculated apart, in the same functional on a k-mesh, and lined up by the potential at its inner atoms. They are the bulk material's, and lack a thin layer's confinement, though a monolayer's are those of the lone sheet. A crystal's have r²SCAN's shift from spin–orbit coupling, which nothing else has, and a glass's lie in the tails of its bands. Against 10 measured activation energies of H₂'s reaction with dangling bonds and of the H's loss, with zero-point terms, HSE06 was 0.35 eV off on average (16% of their size). That missed our marks, but beat predicting no change between like cases. The others' mean misses were: HISS 0.36 eV (17%), r²SCAN 0.39 eV (18%). At the Si and Ge of a channel, its barriers counted from H₂ in the gas were on average 0.33 eV too low (21%), and its energies to free an H atom 0.48 eV too high (18%). Some of the measured barriers count from H₂ dissolved in the oxide, which could move that first error by 0.1 eV (6%) either way. Those are all in Si, SiGe, SiC or SiO₂, and no other material's, passivant's or step's energy was checked. r²SCAN's anharmonic X–H stretches were on average 2.6% from 12 measured ones, some of them on free surfaces. That failed our check, as it did no better between like cases than predicting no change. Against 10 measured levels of dangling bonds at Si and SiC under SiO₂, HSE06 was 0.58 eV off on average (28% of the gap). That failed our check, as it did no better between like cases than predicting no change. On Si its +1/0 levels were on average 0.31 eV too low (28%), and its 0/−1 levels 0.13 eV too high (12%). On SiC those of a C adatom over a second-layer C, which may not be the measured centre, were 2.01 eV too high (62%). Against 46 measured levels of main-group defects in bulk crystals, placed in the middle of such stacks' channels, HSE06 gave a value for 43, and was 0.13 eV off on average (7% of the gap). That missed our marks, but beat predicting no change between like cases. Against 24 measured levels of transition metals placed likewise, HSE06 was 0.18 eV off on average (13% of the gap). That passed our check. Against 9 measured levels in insulators, which are less surely assigned, HSE06 gave a value for 7, and was 0.54 eV off on average (8% of the insulator's calculated gap), mostly too low. That missed our marks, but beat predicting no change between like cases. Against 36 measured valence offsets at insulators, HSE06 was 0.73 eV off on average (36% of their size), mostly too low. That missed our marks, but beat predicting no change between like cases. HSE06's isotropic hyperfine couplings were a median of 22% from 9 measured ones. That missed our marks, but beat predicting no change between like cases. For SiO₂ on strained Si₀.₅Ge₀.₅(001), the HSE06 barrier for electrons from Si₀.₅Ge₀.₅ into amorphous SiO₂, as a mean over its interfaces, is 0.70 eV (23%) under one laboratory's measurement. On SiO₂ on strained Si₀.₅Ge₀.₅(001): The disorder of so small a cell leaves a built-in field of about 0.5 V/nm in the film, in HSE06, which shifts its levels with depth."], "members": [{"member": "2 H", "HSE06": 5.73, "HISS": 6.14, "r²SCAN": 5.86}, {"member": "H", "HSE06": 1.69, "HISS": 2.03, "r²SCAN": 1.81}], "agreement": {"margin": 0.05, "all methods": {"on_each_member's_sign": {"agree": 2, "disagree": 0}, "on_each_pair's_order": {"agree": 1, "disagree": 0}}, "HISS against HSE06": {"on_each_member's_sign": {"agree": 2, "disagree": 0}, "on_each_pair's_order": {"agree": 1, "disagree": 0}, "mean_difference": 0.375, "mean_absolute_difference_as_percent_of_the_mean_size": 10.1, "mean_absolute_difference_in_changes_between_members_as_percent_of_their_mean_size": 1.7}, "r²SCAN against HSE06": {"on_each_member's_sign": {"agree": 2, "disagree": 0}, "on_each_pair's_order": {"agree": 1, "disagree": 0}, "mean_difference": 0.125, "mean_absolute_difference_as_percent_of_the_mean_size": 3.4, "mean_absolute_difference_in_changes_between_members_as_percent_of_their_mean_size": 0.2}}}, {"quantity": "the energy that passivation takes up, in eV, with atoms exchanged with their elements and the Fermi level at mid-gap in Si₀.₅Ge₀.₅", "methods_and_checks": ["Plane-wave PAW DFT, with waves that fade out about a cutoff of 510 eV and end at 561, the one k-point (¼, ¼, ¼) and 0.01 eV of Gaussian smearing. The meta-GGA r²SCAN and the screened hybrid HSE06 each relaxed all the atoms, at a fixed lattice. The learned potential PET-MAD proposed the forms. Each defect is in its lowest held charge, and a group such as OH is whole unless a note says otherwise. A layer's band edges are calculated apart, in the same functional on a k-mesh, and lined up by the potential at its inner atoms. They are the bulk material's, and lack a thin layer's confinement, though a monolayer's are those of the lone sheet. A crystal's have r²SCAN's shift from spin–orbit coupling, which nothing else has, and a glass's lie in the tails of its bands. Against 10 measured activation energies of H₂'s reaction with dangling bonds and of the H's loss, with zero-point terms, HSE06 was 0.35 eV off on average (16% of their size). That missed our marks, but beat predicting no change between like cases. The others' mean misses were: HISS 0.36 eV (17%), r²SCAN 0.39 eV (18%). At the Si and Ge of a channel, its barriers counted from H₂ in the gas were on average 0.33 eV too low (21%), and its energies to free an H atom 0.48 eV too high (18%). Some of the measured barriers count from H₂ dissolved in the oxide, which could move that first error by 0.1 eV (6%) either way. Those are all in Si, SiGe, SiC or SiO₂, and no other material's, passivant's or step's energy was checked. r²SCAN's anharmonic X–H stretches were on average 2.6% from 12 measured ones, some of them on free surfaces. That failed our check, as it did no better between like cases than predicting no change. Against 10 measured levels of dangling bonds at Si and SiC under SiO₂, HSE06 was 0.58 eV off on average (28% of the gap). That failed our check, as it did no better between like cases than predicting no change. On Si its +1/0 levels were on average 0.31 eV too low (28%), and its 0/−1 levels 0.13 eV too high (12%). On SiC those of a C adatom over a second-layer C, which may not be the measured centre, were 2.01 eV too high (62%). Against 46 measured levels of main-group defects in bulk crystals, placed in the middle of such stacks' channels, HSE06 gave a value for 43, and was 0.13 eV off on average (7% of the gap). That missed our marks, but beat predicting no change between like cases. Against 24 measured levels of transition metals placed likewise, HSE06 was 0.18 eV off on average (13% of the gap). That passed our check. Against 9 measured levels in insulators, which are less surely assigned, HSE06 gave a value for 7, and was 0.54 eV off on average (8% of the insulator's calculated gap), mostly too low. That missed our marks, but beat predicting no change between like cases. Against 36 measured valence offsets at insulators, HSE06 was 0.73 eV off on average (36% of their size), mostly too low. That missed our marks, but beat predicting no change between like cases. HSE06's isotropic hyperfine couplings were a median of 22% from 9 measured ones. That missed our marks, but beat predicting no change between like cases. For SiO₂ on strained Si₀.₅Ge₀.₅(001), the HSE06 barrier for electrons from Si₀.₅Ge₀.₅ into amorphous SiO₂, as a mean over its interfaces, is 0.70 eV (23%) under one laboratory's measurement. On SiO₂ on strained Si₀.₅Ge₀.₅(001): The disorder of so small a cell leaves a built-in field of about 0.5 V/nm in the film, in HSE06, which shifts its levels with depth."], "members": [{"member": "2 H", "HSE06": -1.2, "HISS": -1.62, "r²SCAN": -1.19}, {"member": "H", "HSE06": 0.57, "HISS": 0.23, "r²SCAN": 0.52}], "agreement": {"margin": 0.05, "all methods": {"on_each_member's_sign": {"agree": 2, "disagree": 0}, "on_each_pair's_order": {"agree": 1, "disagree": 0}}, "HISS against HSE06": {"on_each_member's_sign": {"agree": 2, "disagree": 0}, "on_each_pair's_order": {"agree": 1, "disagree": 0}, "mean_difference": -0.38, "mean_absolute_difference_as_percent_of_the_mean_size": 42.9, "mean_absolute_difference_in_changes_between_members_as_percent_of_their_mean_size": 4.5}, "r²SCAN against HSE06": {"on_each_member's_sign": {"agree": 2, "disagree": 0}, "on_each_pair's_order": {"agree": 1, "disagree": 0}, "mean_difference": -0.02, "mean_absolute_difference_as_percent_of_the_mean_size": 3.4, "mean_absolute_difference_in_changes_between_members_as_percent_of_their_mean_size": 3.4}}}]}